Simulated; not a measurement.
{"formula": "InSb", "space_group": "F-43m", "property": "phonon spectrum", "method": {"name": "harmonic phonons by finite displacements in r²SCAN+rVV10", "program": "The DFT code for the forces and phonopy 4.13 for the interpolation, with our own scripts for the force constants and sums", "known_error": "In our tests of r²SCAN on insulators without moments, the highest optical frequency at Γ, without any longitudinal shift, was typically 1.3% from the measured one (91 crystals) and the entropy at 298 K 1.2% (62), with nine in ten within about 6 and 4%, but one soft polar mode was 30% too low."}, "notes": ["The force constants are from frozen waves at 6 distinct wavevectors, on a superlattice that is at least 13 Å across.", "The band gap in r²SCAN+rVV10 is too small for Born charges, so the LO–TO splitting is left out near Γ, and the top of each band of modes may be too low. So may the highest frequency, and any gap between the bands may be too wide or not be real.", "The sums over the modes are given whether or not the crystal survives to each temperature, and leave out anharmonicity and thermal expansion.", "Its gap is so narrow that its electrons were smeared as a metal's are.", "An instability between the calculated wavevectors could be missed, as could a weak one to a uniform strain.", "The Debye temperature is that of a Debye spectrum with the same mean frequency, and can lie far from the usual one, which rests on the sound waves.", "The dispersion's lines are in the reciprocal axes of the conventional cell, and run from Γ up to the wave that doubles the primitive cell. A point with * is interpolated, which is least sure for the lowest branches, and can make a real mode imaginary. Without the LO–TO splitting, its longitudinal modes may be too low at ζ = 0, and any interpolated point is less sure.", "The values leave out spin–orbit coupling.", "The remaining notes are on the crystal's structure and ground state.", "With spin–orbit coupling a gap in r²SCAN+rVV10 is usually too narrow, so it needn't be nearer the real one than the gap without."], "caution": "The crystal's structure or ground state is in some doubt; see the notes after the results.", "structure": {"cell": {"a": 6.522}, "sites": [["In", "4a", 0, 0, 0], ["Sb", "4c", 0.25, 0.25, 0.25]], "relaxed_in": "r²SCAN+rVV10", "starting_structure": "a measured one from the Crystallography Open Database"}, "values": {"has_imaginary_modes": false, "highest_frequency_cm-1": 182, "optical_frequencies_at_gamma_cm-1": [177, 177, 177], "frequencies_at_zone_boundary_cm-1": {"L": [32, 32, 129, 160, 175, 175], "X": [38, 38, 145, 152, 173, 173]}, "dispersion_cm-1": {"(ζ, 0, 0)": {"ζ = 0": [0, 0, 0, 177, 177, 177], "ζ = 1/4*": [24, 24, 45, 175, 175, 180], "ζ = 1/2": [38, 38, 84, 172, 172, 182], "ζ = 3/4*": [40, 40, 118, 172, 172, 172], "ζ = 1": [38, 38, 145, 152, 173, 173]}, "(ζ, ζ, 0)": {"ζ = 0": [0, 0, 0, 177, 177, 177], "ζ = 1/4*": [29, 36, 60, 174, 177, 178], "ζ = 1/2": [40, 57, 103, 158, 173, 181], "ζ = 3/4*": [42, 57, 132, 143, 171, 180], "ζ = 1": [38, 38, 145, 152, 173, 173]}, "(ζ, ζ, ζ)": {"ζ = 0": [0, 0, 0, 177, 177, 177], "ζ = 1/8*": [20, 20, 40, 177, 177, 177], "ζ = 1/4*": [31, 31, 78, 174, 176, 176], "ζ = 3/8*": [33, 33, 112, 167, 176, 176], "ζ = 1/2": [32, 32, 129, 160, 175, 175]}}, "density_of_states": {"bin_width_cm-1": 10, "percent_of_modes": [0, 0, 1, 9, 14, 9, 0, 1, 1, 2, 2, 4, 5, 1, 4, 5, 5, 33, 3]}, "mean_frequency_cm-1": 118, "mean_frequency_by_element_cm-1": {"In": 114, "Sb": 122}, "debye_temperature_of_the_mean_frequency_K": 226, "widest_gap_cm-1": 0, "zero_point_energy_meV_per_atom": 21.9, "vibrational_free_energy_meV_per_atom": {"50 K": 20, "100 K": 13, "200 K": -15, "298 K": -55, "600 K": -222, "1000 K": -503}, "vibrational_entropy_J_per_K_mol_atoms": {"50 K": 8.6, "100 K": 19.3, "200 K": 34.2, "298 K": 43.7, "600 K": 60.8, "1000 K": 73.5}, "isochoric_heat_capacity_J_per_K_mol_atoms": {"50 K": 11.5, "100 K": 19.2, "200 K": 23.2, "298 K": 24.1, "600 K": 24.7, "1000 K": 24.9}, "isochoric_specific_heat_at_298_K_J_per_g_K": 0.204, "mean_on_site_force_constant_N_per_m": {"In": 111, "Sb": 130}, "rms_displacement_along_one_axis_at_298_K_Å": {"In": 0.126, "Sb": 0.116}, "rms_displacement_along_one_axis_at_0_K_Å": {"In": 0.044, "Sb": 0.041}}, "measured": ["The measured heat capacity is 24.75 J/(K·mol of atoms), at 298.15 K, from a thermochemical table (quoted by the CRC Handbook of Chemistry and Physics, 2000).", "The measured standard entropy is 43.1 J/(K·mol of atoms), at 298.15 K, from a thermochemical table (quoted by the CRC Handbook of Chemistry and Physics, 2000).", "The measured highest Raman-active phonon that isn't an LO mode is 180 cm⁻¹, at room temperature, by Raman scattering (Liu et al., arXiv:1704.04770, 2017).", "A measured heat capacity is at constant pressure, and so tends to lie above one at constant volume. It also includes any share of the spins and of the conduction electrons.", "A measured entropy includes any share of the spins and of the conduction electrons, and what expansion adds, which a value at a fixed volume leaves out.", "A measured frequency includes anharmonicity, which a harmonic one leaves out, and a mode that the measurement doesn't see can lie higher.", "Measured: Debye temperature 200 K (zincblende, from elastic constants).", "Measured: Debye temperature 202 K.", "Measured: heat capacity 49.5 J/(mol K), or 24.8 J/(K·mol of atoms) (298.15 K).", "Measured: heat capacity 11.82 cal/(mol K) (298 K).", "Measured: heat capacity 49.6 J/(mol K) (300 K, listed as cv).", "Measured: highest zone-centre phonon 179.5 cm⁻¹ (300 K, THz-TDS and far-FTIR reflectivity).", "Measured: highest zone-centre phonon 179.6 cm⁻¹ (zincblende, 300 K, polarized micro-Raman).", "Measured: highest zone-centre phonon 180 cm⁻¹ (zinc blende, Raman spectroscopy).", "Measured: standard entropy 86.2 J/(mol K) (298.15 K, evaluated compilation).", "Measured: standard entropy 86 J/(mol K) (cubic)."], "ground_state": {"method": "r²SCAN+rVV10", "program": "dft", "energy_above_hull_meV_per_atom": 0, "magnetic_order": "none"}, "notes_on_the_results": {"notes": ["The zone's boundary is listed only where a wave doubles the cell. The softest mode there has 52% of its kinetic energy on In and 48% on Sb, and moves the atoms mostly across the wavevector.", "The spectrum has no gap wider than 6 cm⁻¹.", "The remaining notes are on the crystal's structure and ground state.", "In r²SCAN+rVV10, a gap as narrow as this crystal's is often half the real one, or less."]}, "run_times": {"this_property": ["r²SCAN+rVV10 single point (2 atoms, 3,456 k-points): 15 s on 4 vCPUs (AMD EPYC).", "r²SCAN+rVV10 single point, 9 runs: from 23 s (4 atoms, 1,728 k-points) to 2.3 min (8 atoms, 864 k-points) on 16 vCPUs, summing to 9.7 min.", "phonopy, phonon spectrum and thermal properties from given force constants (2 atoms): 1 s on 4 vCPUs (Intel Xeon).", "phonopy, phonon density of states from given force constants (2 atoms): 2 s on 4 vCPUs (Intel Xeon).", "phonopy, phonon dispersion from given force constants (2 atoms): 1 s on 4 vCPUs (Intel Xeon).", "Together these used 2.6 vCPU-hours."]}}